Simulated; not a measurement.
{"guest": "Br", "face": "ZrSi₂(021)", "about": "Br in place of Si, from the face inwards. That bears on whether it gathers at the face of a growing film of ZrSi2, or is buried in it. The face was cut from the crystal with a = 3.70, b = 14.79, c = 3.67 Å, with Si outermost.", "method": "Plane-wave PAW DFT in VASP 6.6.1, with its usual datasets at 450 eV. rev-vdW-DF2 made the structures, from the proposals of the learned potential PET-MAD. RPBE, BEEF-vdW and r²SCAN+rVV10 are single points on those, with all lengths scaled to each one's own lattice. The face is an ideal one, in a small cell with no other defect, and energies are electronic unless they say otherwise. The slab is Zr16Si32, 12.2 Å thick with its lowest 16 atoms held, in a cell of 0.61 nm² by 25.7 Å. Its k-mesh is 3×3 for structures and 4×5 shifted for energies, which are extrapolated from a Gaussian smearing of 0.2 eV, and have a dipole correction. The slab's runs have no spin, and each state was tested for a magnet from one start in rev-vdW-DF2. Against rev-vdW-DF2's, lengths are +0.7% in RPBE, +0.0% in BEEF-vdW, -0.2% in r²SCAN+rVV10. The guest is counted from HBr less ½ H2, in the gas, and the atom that it replaces from solid Si, which needn't be in equilibrium with this compound.", "search": "One Si atom was replaced in each of 4 of its planes, which belong to 2 unlike sublattices. Energies are compared within each. At each site, PET-MAD relaxed 32 starts up to 1.5 Å off the site, and DFT the lowest one or two that stayed within 2.4 Å of it and left the other atoms on theirs. Any structure in which whole planes of the film had slid was set aside, even if lower, since these values are for the unfaulted film. The guest may be lower between the atoms, on top of the face, or where a neighbour has filled the site, none of which is sought here, and nor is any barrier.", "known_errors": ["Our check against measurements, mostly quoted ones, had only lone atoms in pure metals, with no halogen and only two on a lattice site. It added the interstitials' zero-point energies. For the deepest H's energy against the enthalpy of solution in the bulk, in 14 cases (H), rev-vdW-DF2 was off by a mean 0.11 eV (24% of their mean size), and by 21% in the changes between them, which met our mark. The first figure is 42% in RPBE, 52% in BEEF-vdW and 23% in r²SCAN+rVV10. For the face's state against the deepest, beside the enthalpy of segregation, in 15 cases (C, S, Si and H), rev-vdW-DF2 was off by a mean 0.29 eV (23% of their mean size), and by 56% in the changes between them, which missed our mark. The first figure is 25% in RPBE, 25% in BEEF-vdW and 30% in r²SCAN+rVV10. Those on a lattice site were off by 0.70 eV (50%) and 0.75 eV (79%), against measurements that we had marked beforehand as weak.", "In random samples, the differences between a case's states and tops moved by a mean 0.01 eV (1% of their mean size) and at most 0.10 eV, in 174 cases, with two more k-points each way in rev-vdW-DF2. Lone atoms' formation energies then moved by a mean 0.01 eV (1% of their mean size) and at most 0.14 eV, in 171 cases. The Bader charges' grid wasn't tested.", "Our DFT code, a second code with its own datasets, differed on the energies between states and tops by a mean 0.02 eV (1% of their mean size) and at most 0.14 eV, in 122 cases, and in r²SCAN+rVV10 by a mean 0.02 eV (1% of their mean size) and at most 0.15 eV, in 122 cases. It didn't repeat the formation energies.", "On lattice sites, a larger slab moved those differences in rev-vdW-DF2 by a mean 0.11 eV (13% of their mean size) and at most 0.53 eV, in 18 cases, and the formation energies by a mean 0.09 eV (5% of their mean size) and at most 0.59 eV, in 20 cases.", "Between the atoms, a larger slab moved those differences in rev-vdW-DF2 by a mean 0.08 eV (4% of their mean size) and at most 0.37 eV, in 9 cases, and the formation energies by a mean 0.05 eV (4% of their mean size) and at most 0.20 eV, in 9 cases.", "With three times the starts, on the same potential, 1 of 119 states and 1 of 15 tops were new or over 0.05 eV lower."], "sites": [{"site_under_the_outermost_atoms_Å": 0.0, "sublattice": "A", "the_guest_lies": "beside or over the vacancy, rather than in it", "formation_energy_eV": {"rev-vdW-DF2": -1.97, "RPBE": -1.54, "BEEF-vdW": -1.88, "r²SCAN+rVV10": -2.13, "range": "0.59 eV, 31% of their mean size", "signs": "agree"}, "energy_over_that_at_5.6_Å_eV": {"rev-vdW-DF2": -4.21, "RPBE": -4.47, "BEEF-vdW": -4.52, "r²SCAN+rVV10": -4.6, "range": "0.39 eV, 9% of their mean size", "signs": "agree"}, "in_rev-vdW-DF2": {"move_off_the_site_Å": 1.95, "height_over_the_clean_face's_outermost_atoms_Å": 1.05, "nearest_neighbours_Å": {"Zr": [2.76, 2.76]}, "bader_charge_e": -0.62, "largest_move_of_a_film_atom_Å": 0.2, "it_and_its_neighbours_Å": "Br 0.00 0.00 1.05; Zr -0.56 1.75 -1.01; Zr 0.25 -1.82 -1.02"}}, {"site_under_the_outermost_atoms_Å": 0.4, "sublattice": "B", "the_guest_lies": "in the site", "formation_energy_eV": {"rev-vdW-DF2": -1.42, "RPBE": -0.87, "BEEF-vdW": -1.28, "r²SCAN+rVV10": -1.5, "range": "0.63 eV, 50% of their mean size", "signs": "agree"}, "energy_over_that_at_5.3_Å_eV": {"rev-vdW-DF2": -3.03, "RPBE": -3.17, "BEEF-vdW": -3.25, "r²SCAN+rVV10": -3.29, "range": "0.26 eV, 8% of their mean size", "signs": "agree"}, "in_rev-vdW-DF2": {"move_off_the_site_Å": 0.66, "height_over_the_clean_face's_outermost_atoms_Å": 0.18, "nearest_neighbours_Å": {"Zr": [2.94, 2.94, 3.18], "Si": [3.17, 3.18, 3.53]}, "bader_charge_e": -0.63, "largest_move_of_a_film_atom_Å": 0.21, "it_and_its_neighbours_Å": "Br 0.00 0.00 0.18; Zr -2.12 1.45 -1.25; Zr -1.32 -2.21 -1.24; Si 0.60 2.15 -2.07; Zr 2.84 0.64 -1.09; Si 1.47 -1.68 -2.08; Si -3.45 -0.74 0.03"}}, {"site_under_the_outermost_atoms_Å": 5.3, "sublattice": "B", "the_guest_lies": "in the site", "formation_energy_eV": {"rev-vdW-DF2": 1.62, "RPBE": 2.31, "BEEF-vdW": 1.97, "r²SCAN+rVV10": 1.8, "range": "0.69 eV, 36% of their mean size", "signs": "agree"}, "in_rev-vdW-DF2": {"move_off_the_site_Å": 0.09, "height_over_the_clean_face's_outermost_atoms_Å": -5.21, "nearest_neighbours_Å": {"Zr": [2.82, 2.83, 2.84, 2.88], "Si": [2.84, 2.85, 2.86, 2.86]}, "bader_charge_e": -0.64, "largest_move_of_a_film_atom_Å": 0.32, "it_and_its_neighbours_Å": "Br 0.00 0.00 -5.21; Zr -2.68 -0.60 -4.56; Zr 2.27 -1.42 -4.29; Zr 1.46 2.26 -4.29; Si -1.32 1.80 -3.44; Si -0.43 -2.19 -3.44; Si 0.47 2.13 -7.05; Si 1.33 -1.73 -7.05; Zr -1.01 -0.23 -7.89"}}, {"site_under_the_outermost_atoms_Å": 5.6, "sublattice": "A", "the_guest_lies": "in the site", "formation_energy_eV": {"rev-vdW-DF2": 2.24, "RPBE": 2.94, "BEEF-vdW": 2.64, "r²SCAN+rVV10": 2.47, "range": "0.70 eV, 27% of their mean size", "signs": "agree"}, "in_rev-vdW-DF2": {"move_off_the_site_Å": 0.17, "height_over_the_clean_face's_outermost_atoms_Å": -5.51, "nearest_neighbours_Å": {"Zr": [2.69, 2.7, 2.8, 2.8, 2.99, 2.99], "Si": [2.81, 3.06]}, "bader_charge_e": -0.78, "largest_move_of_a_film_atom_Å": 0.71, "it_and_its_neighbours_Å": "Br 0.00 0.00 -5.51; Zr -1.86 1.52 -4.30; Zr -1.05 -2.17 -4.29; Zr 0.63 -1.75 -7.61; Zr -0.18 1.86 -7.61; Si 2.54 0.57 -6.58; Zr 1.72 2.27 -4.60; Zr 2.53 -1.31 -4.61; Si 1.30 0.29 -2.76"}}], "run_times": ["rev-vdW-DF2 single points on a crystal at several volumes in VASP, 2 runs (2 to 6 atoms): 395 to 877 s each on 16 vCPUs (AMD EPYC).", "RPBE single points on a crystal at several volumes in VASP, 2 runs (2 to 6 atoms): 23 to 248 s each on 16 vCPUs (AMD EPYC, Intel Xeon).", "BEEF-vdW single points on a crystal at several volumes in VASP, 2 runs (2 to 6 atoms): 395 to 932 s each on 16 vCPUs (AMD EPYC, Intel Xeon).", "r²SCAN+rVV10 single points on a crystal at several volumes in VASP, 2 runs (2 to 6 atoms): 367 to 2,069 s each on 16 vCPUs (AMD EPYC).", "a search with the learned potential PET-MAD, 5 runs (48 atoms): 36 to 55 s each on 16 vCPUs (AMD EPYC, Intel Xeon).", "rev-vdW-DF2 relaxation of a slab in VASP, with the learned potential PET-MAD choosing the steps, 6 runs (48 atoms): 291 to 615 s each on 16 vCPUs (AMD EPYC, Intel Xeon).", "rev-vdW-DF2 single point on a slab in VASP, with Bader's charges by critic2, 5 runs (48 atoms): 311 to 589 s each on 16 vCPUs (AMD EPYC, Intel Xeon).", "RPBE, BEEF-vdW and r²SCAN+rVV10 single points on a slab in VASP, 5 runs (48 atoms): 1,315 to 2,681 s each on 16 vCPUs (AMD EPYC, Intel Xeon).", "rev-vdW-DF2 test for spin in VASP, 5 runs (48 atoms): 939 to 1,153 s each on 16 vCPUs (AMD EPYC, Intel Xeon).", "rev-vdW-DF2 relaxation of a molecule, and its single points in four functionals, in VASP, 2 runs (2 atoms): 132 to 145 s each on 16 vCPUs (AMD EPYC)."]}